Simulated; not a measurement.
{"formula": "YSe3O9", "space_group": "Cc", "property": "relaxed structure and formation energy", "method": {"name": "r²SCAN", "program": "dft", "known_error": "On oxides and halides in our tests, it missed measured formation enthalpies by 0.07 eV per atom and volumes by 1% on average. Its competing phases and elements may have used any of our builds. Put on one zero, their energies agreed within 0.13 meV per atom in nine of ten, but about one magnetic run in fifty ended in another state."}, "notes": ["The hull is built from a list of measured and predicted phases of these elements, in the same method. Most of those were relaxed by a learned potential and then loosely by DFT, which in a few left the potential's cell as it was.", "In our tests the cohesive energies of 22 transition metals missed by 0.4 eV per atom on average, and a compound carries its elements' errors in proportion.", "A label such as Se1 counts that element's sites, in the structure's order.", "The formation energy is relative to hcp Y (ferromagnetic in r²SCAN, unlike the real metal; the moments lower that metal by about 40 meV per Y atom), trigonal Se and O₂ molecules.", "Our list of phases has no other structure of this formula, so none was compared.", "r²SCAN can choose the wrong magnetic order, or give one to a crystal that really has none."], "caution": "Some of these results are doubtful; see the notes after them.", "structure": {"cell": {"a": 13.931, "b": 8.321, "c": 10.013, "beta": 126.84}, "sites": [["Y", "4a", 0, 0.236, 0], ["Se", "4a", 0.1406, 0.1256, 0.7893], ["Se", "4a", 0.2426, 0.4697, 0.7497], ["Se", "4a", 0.335, 0.0338, 0.6306], ["O", "4a", 0.0634, 0.1111, 0.8642], ["O", "4a", 0.131, 0.0564, 0.21], ["O", "4a", 0.1558, 0.3962, 0.8021], ["O", "4a", 0.1734, 0.3682, 0.1382], ["O", "4a", 0.2599, 0.3333, 0.652], ["O", "4a", 0.2908, 0.1248, 0.9645], ["O", "4a", 0.3706, 0.4691, 0.421], ["O", "4a", 0.4139, 0.0881, 0.292], ["O", "4a", 0.4351, 0.1292, 0.6224]], "relaxed_in": "r²SCAN", "before_relaxation": {"source": "a calculated one from the Alexandria database", "space_group": "Cc", "cell": {"a": 14.499, "b": 8.344, "c": 10.341, "beta": 126.97}, "sites": [["Y", "4a", 0, 0.2372, 0], ["Se", "4a", 0.1395, 0.1207, 0.7986], ["Se", "4a", 0.2412, 0.4721, 0.7476], ["Se", "4a", 0.3419, 0.0415, 0.6386], ["O", "4a", 0.0663, 0.1048, 0.8761], ["O", "4a", 0.1226, 0.0588, 0.2089], ["O", "4a", 0.1611, 0.3993, 0.8067], ["O", "4a", 0.1685, 0.3687, 0.1309], ["O", "4a", 0.259, 0.3311, 0.6544], ["O", "4a", 0.2878, 0.1146, 0.9668], ["O", "4a", 0.3665, 0.458, 0.4117], ["O", "4a", 0.4165, 0.0878, 0.2935], ["O", "4a", 0.4403, 0.1297, 0.6262]]}}, "values": {"formation_energy_eV_per_atom": -1.244, "energy_above_hull_meV_per_atom": 127, "cohesive_energy_eV_per_atom": 4.11, "band_gap_eV": 0.97, "gap_is_direct": false, "least_direct_gap_eV": 1.2, "density_g_per_cm3": 3.36, "volume_Å3_per_atom": 17.86, "magnetic_order": "ferromagnetic", "kind_of_order_is_decided_in_this_method": false, "net_moment_μB_per_formula_unit": 1.0, "dimensions_of_bonding": 3, "is_polar": true, "nearest_neighbours_Å": {"Se–O": 1.61, "Y–O": 2.22}, "neighbours": {"Y": "6 O at 2.22 to 2.32 Å [YO₆ octahedron, angles 78 to 108°]", "Se1": "4 O (3 at 1.64 to 1.75 and 1 at 2.26 Å) [SeO₃ trigonal pyramid]", "Se2": "4 O at 1.61 to 1.69 Å [SeO₄ tetrahedron, angles 106 to 114°]", "Se3": "3 O (2 at 1.65 and 1 at 1.91 Å, the nearest two 105° apart)", "O1, O2, O4, O7, O8 and O9": "1 Se at 1.64 to 1.68 Å and 1 Y at 2.22 to 2.32 Å", "O3": "2 Se at 1.69 and 2.26 Å (114° apart)", "O5": "1 Se at 1.61 Å", "O6": "2 Se at 1.75 and 1.91 Å (116° apart)"}, "lowest_mixture_of_other_formulas": [{"formula": "Y2(SeO4)3", "space_group": "Pbcn", "share_of_atoms": 0.654, "formation_energy_eV_per_atom": -1.723, "structure_is_from": "the Materials Project"}, {"formula": "SeO2", "space_group": "P4_2/mbc", "share_of_atoms": 0.346, "formation_energy_eV_per_atom": -0.705, "structure_is_from": "the Materials Project"}], "energy_above_that_mixture_meV_per_atom": 127}, "notes_on_the_results": {"notes": ["DFT reaches this structure both by itself and after a learned potential has taken the relaxation's first steps. No distortion of lower symmetry was looked for, except any that an order of spins or orbitals brings, so the crystal may be unstable against one.", "Through its 6 O, Y shares corners with 6 Se. Through its 4 O, Se1 shares corners with 2 Y and 2 Se (Se–O–Se 114 to 116°). Through its 4 O, Se2 shares corners with 2 Y and 1 Se (Se–O–Se 114°). Through its 3 O, Se3 shares corners with 2 Y and 1 Se (Se–O–Se 116°).", "The magnetic order is undecided, since the lowest states are too close to rank with confidence.", "The gap depends on the order: in r²SCAN and on the same k-points, another state, with opposed spins and no net moment, has a gap that is 0.07 eV wider.", "The band gap runs from the top of the valence bands at the zone-boundary point k = (1, 0, 0) in the majority spin to the bottom of the conduction bands at a point near k = (0, 0.73, 0) in the other. At their nearest, the two edges' k-points lie 0.20 Å⁻¹ apart. The least direct gap within one spin lies at a point near k = (0.02, 0.4, −0.02). Here k is in the reciprocal axes of the conventional cell.", "Where a spin is spread over several atoms, as here, the gap in r²SCAN was typically about half of HSE06's in our tests."]}, "run_times": {"relaxation_and_ground_state": ["The learned potential PET-MAD, first guess at the structure, which DFT may not use (26 atoms): 22 s on 4 vCPUs (AMD EPYC).", "r²SCAN single point, 19 runs (spin-polarised): from 7 s (26 atoms, 3×3×3 k-mesh, light settings) to 48 s (26 atoms, 96 k-points) on 16 vCPUs (AMD EPYC), summing to 7.2 min.", "r²SCAN single point (26 atoms, 3×3×3 k-mesh, light settings): 36 s on 4 vCPUs (Intel Xeon).", "r²SCAN relaxation, 3 runs (26 atoms, spin-polarised): from 35 s (45 k-points, 2 steps) to 49 s (24 k-points, 11 steps) on 16 vCPUs (AMD EPYC), summing to 2.1 min.", "r²SCAN single point with band energies, 2 runs (26 atoms, 96 k-points, spin-polarised): 46 s (bands at 37 k-points) and 80 s (bands at 98 k-points) on 16 vCPUs (AMD EPYC).", "Together these used 3.1 vCPU-hours."]}}